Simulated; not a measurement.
{"formula": "La2Mn2Ge2N", "space_group": "C2/m", "property": "altermagnetism and spin splitting", "method": {"name": "r²SCAN", "program": "dft", "known_error": "Its classing of a given order agreed with a second analysis for all 137 antiferromagnets in our tests, so it is as sure as the calculated order and structure."}, "notes": ["The remaining notes are on the crystal's structure and ground state.", "r²SCAN can give a metal moments that are too large, or that the real one lacks, and can choose the wrong order."], "values": {"is_altermagnet": false, "largest_spin_moment_within_a_sphere_μB": 3.1}, "structure": {"cell": {"a": 11.377, "b": 4.113, "c": 7.316, "beta": 126.77}, "sites": [["La", "4i", 0.4433, 0, 0.7169], ["Mn", "4i", 0.1946, 0, 0.0777], ["Ge", "4i", 0.1563, 0, 0.693], ["N", "2a", 0, 0, 0]], "relaxed_in": "r²SCAN", "starting_structure": "a calculated one from the Alexandria database"}, "ground_state": {"method": "r²SCAN", "program": "dft", "energy_above_hull_meV_per_atom": 0, "magnetic_order": "antiferromagnetic"}, "notes_on_the_results": {"notes": ["In the calculated order, spins are opposed in all of the Mn–Mn pairs at 2.97 Å and in all at 3.86 Å. The real crystal's pattern can be another.", "It isn't an altermagnet, since a translation takes one spin's atoms to the other's, which makes the two spins' bands the same at every k-point. None of the orders that were searched is one."]}}